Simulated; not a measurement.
{"formula": "RhZn2", "space_group": "Fddd", "property": "orbital make-up of the electronic states", "method": {"name": "r²SCAN, with Löwdin's projections of the states", "program": "our DFT code", "known_error": "In our tests on 61 crystals, our DFT code and VASP agreed within 0.05 eV on a centre and 1 point on a share nine times in ten, but another choice of orbitals often changes a share by 10 to 60% of itself, and typically moves a centre by 0.1 eV, or by 0.3 for an early metal's d and 0.7 for a metal's p."}, "notes": ["Our DFT code projects the states on free atoms' orbitals, made orthogonal by Löwdin's method, and our own script averages over energy, so counts and shares are approximate.", "A shell's centre is the mean energy of the middle 80% of its filled states, over all its element's atoms, and its marks are the means around their 10% and 90% points. Its count includes its share of the bonds, so a formally empty shell has one too.", "In our tests against measurement (in arXiv:1505.05245 and arXiv:2007.11150), r²SCAN put the d states of Zn and Cd 1.6 to 3.2 eV too high.", "Energies are from the Fermi level, and states are counted down to −12 eV, or −17 for Zn 3d. A shell may have gaps between its marks, so its centre is a mean and needn't be a level. Weight in a distant band can pull a mark far out, and the centre too.", "Densities of states are of both spins, and are converged to about 5%, except beside narrow peaks and in dips. Those at the Fermi level are averaged over about 0.1 eV, so beside a steep edge they take in its tail."], "caution": "Some of these results are doubtful; see the notes after them.", "values": {"filled_shells": {"Rh 4d": {"electrons_per_atom": 8.8, "centre_eV": -2.05, "lower_mark_eV": -4.7, "upper_mark_eV": -0.7}, "Zn 3d": {"electrons_per_atom": 10.0, "centre_eV": -7.16, "lower_mark_eV": -7.7, "upper_mark_eV": -6.5}}, "states_at_the_fermi_level_per_eV_per_atom": 0.39, "mean_states_per_eV_per_atom_in_ranges_from_the_fermi_level": {"−1.5 to 0 eV": 0.85, "−0.3 to 0 eV": 0.48, "0 to 0.3 eV": 0.34, "0 to 1.5 eV": 0.23}, "shares_at_the_fermi_level_percent": {"Rh 4d": 46, "Zn 3d": 2, "the rest": 52}, "states_at_the_fermi_level_per_eV_per_atom_of_its_element": {"Rh 4d": 0.54, "Zn 3d": 0.013}}, "structure": {"origin_choice": 2, "cell": {"a": 4.584, "b": 7.859, "c": 9.035}, "sites": [["Rh", "8a", 0.125, 0.125, 0.125], ["Zn", "16f", 0.125, 0.4557, 0.125]], "relaxed_in": "r²SCAN", "starting_structure": "a calculated one from the Alexandria database"}, "ground_state": {"method": "r²SCAN", "program": "our DFT code", "energy_above_hull_meV_per_atom": 53, "magnetic_order": "none"}, "notes_on_the_results": {"notes": ["Within 1.5 eV of the Fermi level the density of states, per eV and atom and averaged over about 0.1 eV, is highest (1.31) at −1.20 eV. It stays above half of that from −2.93 to −0.68 eV, which reaches beyond those 1.5 eV. Within 1.5 eV of the Fermi level it is lowest (0.18) at +1.05 eV.", "The rest of the states lies in shells that aren't named, such as most elements' outer s, or in no orbital, as between the atoms. At the Fermi level it is so large that the named shells are a poor description. Most metals' empty p shells aren't projected on, so their neighbours' counts and shares take in part of that weight.", "The remaining notes are on the crystal's structure and ground state.", "The crystal lies 53 meV per atom above another structure of this formula, one from Alexandria in space group Cmcm."]}, "run_times": {"this_property": ["Our DFT code, r²SCAN single point with density of states (6 atoms, 10×10×10 k-mesh, 18×18×18 k-mesh for the density of states): 23 s on 16 vCPUs (Intel Xeon)."]}}